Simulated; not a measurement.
{"formula": "MgPt3Ga3", "space_group": "R-3", "property": "orbital make-up of the electronic states", "method": {"name": "r²SCAN, with Löwdin's projections of the states", "program": "our DFT code", "known_error": "In our tests on 61 crystals, our DFT code and VASP agreed within 0.05 eV on a centre and 1 point on a share nine times in ten, but another choice of orbitals often changes a share by 10 to 60% of itself, and typically moves a centre by 0.1 eV, or by 0.3 for an early metal's d and 0.7 for a metal's p."}, "notes": ["Our DFT code projects the states on free atoms' orbitals, made orthogonal by Löwdin's method, and our own script averages over energy, so counts and shares are approximate.", "A shell's centre is the mean energy of the middle 80% of its filled states, over all its element's atoms, and its marks are the means around their 10% and 90% points. Its count includes its share of the bonds, so a formally empty shell has one too.", "Energies are from the Fermi level, and states are counted down to −12 eV, or −17 for Ga 4s and Ga 4p. A shell may have gaps between its marks, so its centre is a mean and needn't be a level. Weight in a distant band can pull a mark far out, and the centre too.", "Densities of states are of both spins, and are converged to about 5%, except beside narrow peaks and in dips. Those at the Fermi level are averaged over about 0.1 eV, so beside a steep edge they take in its tail.", "The rest of the states lies in shells that aren't named, such as most elements' outer s, or in no orbital, as between the atoms. Most metals' empty p shells aren't projected on, so their neighbours' counts and shares take in part of that weight.", "These states are calculated without spin–orbit coupling, which would split Pt 5d."], "structure": {"cell": {"a": 6.764, "c": 17.256}, "sites": [["Mg", "6c", 0, 0, 0.1617], ["Pt", "18f", 0.0084, 0.2588, 0.5665], ["Ga", "18f", 0.0191, 0.4078, 0.3811]], "relaxed_in": "r²SCAN", "starting_structure": "a calculated one from the Alexandria database"}, "values": {"filled_shells": {"Pt 5d": {"electrons_per_atom": 9.0, "centre_eV": -3.64, "lower_mark_eV": -5.6, "upper_mark_eV": -2.0}, "Ga 4s": {"electrons_per_atom": 1.2, "centre_eV": -7.01, "lower_mark_eV": -10.0, "upper_mark_eV": -1.9}, "Ga 4p": {"electrons_per_atom": 2.2, "centre_eV": -4.12, "lower_mark_eV": -8.3, "upper_mark_eV": -0.7}}, "states_at_the_fermi_level_per_eV_per_atom": 0.26, "mean_states_per_eV_per_atom_in_ranges_from_the_fermi_level": {"−1.5 to 0 eV": 0.34, "−0.3 to 0 eV": 0.28, "0 to 0.3 eV": 0.21, "0 to 1.5 eV": 0.24}, "shares_at_the_fermi_level_percent": {"Ga 4p": 48, "Pt 5d": 29, "Ga 4s": 8, "the rest": 16}, "states_at_the_fermi_level_per_eV_per_atom_of_its_element": {"Pt 5d": 0.17, "Ga 4s": 0.047, "Ga 4p": 0.28}}, "ground_state": {"method": "r²SCAN", "program": "our DFT code", "energy_above_hull_meV_per_atom": 25, "magnetic_order": "none"}, "notes_on_the_results": {"notes": ["Within 1.5 eV of the Fermi level the density of states, per eV and atom and averaged over about 0.1 eV, is highest (0.43) at −1.30 eV. Within 1.5 eV of the Fermi level it is lowest (0.18) at +0.90 eV."]}, "run_times": {"this_property": ["Our DFT code, r²SCAN single point with density of states (14 atoms, 7×7×7 k-mesh, 12×12×12 k-mesh for the density of states): 47 s on 16 vCPUs (AMD EPYC)."]}}